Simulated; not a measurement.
{"material": "amorphous In₅₄Sn₃₂Si₁₄ oxide", "family": "amorphous oxide semiconductors", "design": {"base": "In", "second": "Si", "second_percent": 14, "third": "Sn", "third_percent": 32, "fourth": null, "fourth_percent": 0}, "nominal_atomic_percent": {"In": 19.78, "O": 63.37, "Si": 5.13, "Sn": 11.72}, "method": "One cell of this glass, which learned potentials quenched from the melt and DFT then relaxed. One cell's values scatter about the glass's. Springs kept the hot anions from pairing. So fast a quench leaves more disorder than a real glass has, and the composition may really crystallise or unmix. VASP then calculated the cells in r²SCAN+rVV10 at one k-point, without spin. A cell counts as relaxed if no force is over 0.15 eV/Å. A learned potential proposes how the ions follow a strain or a field, and directions in which it slides are pinned. That can leave one cell's modulus a fifth too high. The moduli are Voigt's averages, an upper bound. Neighbours are counted within 1.32 times the cation's usual distance to its three nearest anions, and their means are over the cations. The mean bond length averages each kind of bond's median. The formation energy is from the elements' crystals and molecules, whose runs had their own cutoff and k-meshes, with no correction. The electrons' responses are plain r²SCAN's. ε∞ is from our DFT code, by perturbation theory on a 3×3×3 mesh, with the cells as VASP had relaxed them. The ions' part of κ is VASP's, with Born charges from a finite field at one k-point. The spectrum is VASP's, of independent electrons on a 3×3×3 mesh, with the empty bands raised by HSE06's shift. Tauc's line is fitted where α is 30,000 to 200,000 per cm, and no gap is given where it ends well below the cells' lowest transitions. The index is at 633 nm, from our DFT code's ε∞, with that spectrum's dispersion.", "check_against_measurements": {"summary": "Against measurements on dense films and bulk glasses of oxides and oxynitrides, this method's mean error, and its root-mean-square error in a change, were: density 1% low and 5% (45 cases); Young's modulus 18% low and 21% (29 cases); index 1% high and 3% (34 cases); dielectric constant κ 3% low and 37% (76 cases); Tauc gap 13% low and 23% (31 cases, and 1 with no value). Over amorphous materials of all sorts, they were 1% high and 2% for 50 bond lengths, and 1% high and 13% for 53 coordination numbers. No formation energy or thermal conductivity was compared. Those cases had ε∞ from VASP's finite field at one k-point, so the index and κ with our DFT code's ε∞ haven't been compared with measurements.", "properties": {"density": {"bar": "met", "least_change_taken_as_resolved": "12%"}, "Young's modulus": {"bar": "missed, with an error in a change of 21% (23% among films), against a bar of 11% and 64% for predicting no change", "least_change_taken_as_resolved": "26%"}, "refractive index": {"bar": "missed, with an error in a change of 4.1% among films, against a bar of 3.5% and 19% for predicting no change", "least_change_taken_as_resolved": "7%"}, "dielectric constant κ": {"bar": "missed, with an error in a change of 37% (45% among films), against a bar of 15% and 90% for predicting no change", "least_change_taken_as_resolved": "57%"}, "mean bond length": {"bar": "missed, with an error in a change of 2.7% among films, against a bar of 2% and 22% for predicting no change", "least_change_taken_as_resolved": "4%"}, "mean coordination number": {"bar": "missed, with an error in a change of 13% (15% among films), against a bar of 10% and 69% for predicting no change", "least_change_taken_as_resolved": "17%"}}}, "atoms_in_the_cell": {"In": 20, "O": 64, "Si": 5, "Sn": 12}, "density_g_per_cm3": 5.927, "youngs_modulus_gpa": 89.911, "mean_coordination": 5.351, "mean_bond_length_angstrom": 2.062, "formation_energy_ev_per_atom": -1.923, "static_dielectric_constant": 12.804, "refractive_index": 2.022, "bulk_modulus_gpa": 108.108, "shear_modulus_gpa": 33.022, "electronic_dielectric_constant": 3.904, "hse06_gap_between_levels_at_gamma_ev": 2.419, "failures": [], "structure_from_the_learned_potential": {"cubic_cell_side_angstrom": 11.12, "positions_angstrom": {"In": [[9.063, 10.155, 2.744], [7.212, 5.053, 10.342], [2.003, 4.522, 7.035], [4.754, 3.042, 0.735], [1.952, 8.232, 8.318], [1.365, 0.15, 2.887], [8.595, 6.935, 4.105], [0.847, 0.339, 9.901], [4.075, 5.42, 9.176], [4.432, 10.854, 10.456], [9.685, 9.956, 7.825], [6.888, 9.385, 5.564], [4.442, 9.645, 2.784], [9.867, 5.816, 1.323], [6.178, 8.27, 9.012], [8.244, 10.205, 10.516], [9.801, 6.842, 8.685], [8.766, 2.37, 10.763], [7.419, 4.272, 3.031], [3.574, 1.674, 7.86]], "O": [[0.104, 0.324, 7.718], [0.512, 4.56, 5.191], [6.282, 9.593, 10.766], [5.58, 6.475, 8.141], [3.977, 0.915, 5.904], [9.478, 4.798, 3.123], [10.362, 6.992, 10.776], [8.734, 8.898, 1.042], [5.291, 4.386, 10.445], [5.644, 1.62, 3.812], [6.213, 9.831, 7.529], [10.341, 10.198, 10.27], [1.401, 0.781, 0.894], [8.274, 0.712, 0.799], [8.313, 8.918, 4.134], [5.151, 1.049, 0.858], [4.084, 8.726, 9.62], [6.678, 4.102, 7.001], [1.288, 0.096, 5.22], [1.565, 7.604, 1.448], [2.773, 9.789, 7.329], [8.712, 10.603, 6.121], [2.791, 0.757, 9.536], [8.485, 5.239, 8.568], [5.339, 0.83, 8.834], [4.878, 9.494, 4.823], [10.818, 2.187, 10.449], [10.52, 1.703, 5.432], [8.014, 0.263, 8.796], [6.486, 9.999, 2.332], [2.337, 9.152, 3.794], [8.989, 2.778, 7.188], [4.301, 4.671, 2.039], [8.77, 4.344, 0.377], [2.552, 6.306, 8.124], [9.407, 6.079, 5.742], [3.373, 0.389, 3.506], [10.425, 7.288, 2.804], [3.35, 2.952, 4.299], [8.424, 3.091, 4.551], [3.862, 5.446, 5.856], [8.237, 0.706, 3.596], [4.771, 7.819, 1.68], [1.632, 2.277, 6.873], [6.78, 2.958, 1.631], [3.515, 3.693, 8.146], [5.974, 4.967, 4.338], [11.065, 9.867, 2.205], [0.281, 2.212, 2.844], [3.09, 6.292, 10.859], [2.649, 3.414, 0.458], [7.626, 6.484, 2.252], [8.394, 8.523, 8.827], [6.895, 7.268, 5.595], [6.785, 7.01, 10.675], [3.367, 10.042, 1.043], [7.481, 3.076, 9.332], [6.643, 1.141, 6.587], [11.007, 8.338, 7.895], [1.525, 8.987, 10.33], [2.386, 5.885, 3.27], [0.109, 5.531, 7.493], [0.552, 4.662, 1.282], [0.77, 7.163, 5.395]], "Si": [[6.593, 0.276, 7.95], [0.624, 1.11, 6.369], [4.157, 1.56, 4.389], [10.974, 5.923, 5.939], [7.978, 3.775, 7.908]], "Sn": [[11.019, 8.713, 0.454], [3.999, 4.798, 3.995], [0.829, 2.672, 0.911], [2.466, 5.299, 1.301], [8.398, 1.446, 5.699], [6.754, 8.106, 1.222], [6.725, 0.977, 2.199], [3.21, 8.23, 0.248], [10.394, 3.34, 4.174], [1.169, 7.541, 3.483], [3.077, 10.162, 5.488], [5.88, 5.747, 6.294]]}}, "structure_relaxed_by_dft": {"cubic_cell_side_angstrom": 11.103, "positions_angstrom": {"In": [[9.061, 10.127, 2.735], [7.199, 5.073, 10.296], [2.04, 4.517, 7.007], [4.751, 3.026, 0.725], [1.966, 8.23, 8.293], [1.358, 0.172, 2.861], [8.573, 6.902, 4.14], [0.806, 0.401, 9.867], [4.075, 5.409, 9.168], [4.404, 10.833, 10.433], [9.668, 9.927, 7.803], [6.866, 9.37, 5.529], [4.393, 9.594, 2.777], [9.851, 5.866, 1.358], [6.166, 8.25, 8.993], [8.224, 10.184, 10.492], [9.801, 6.819, 8.662], [8.689, 2.403, 10.898], [7.408, 4.266, 2.959], [3.562, 1.656, 7.835]], "O": [[0.095, 0.334, 7.698], [0.498, 4.577, 5.197], [6.258, 9.587, 10.744], [5.64, 6.409, 8.16], [3.968, 0.931, 5.868], [9.454, 4.858, 3.18], [10.354, 6.992, 10.757], [8.725, 8.873, 1.031], [5.29, 4.382, 10.44], [5.608, 1.702, 3.759], [6.19, 9.785, 7.497], [10.32, 10.199, 10.231], [1.402, 0.809, 0.875], [8.276, 0.656, 0.848], [8.232, 8.878, 4.065], [5.131, 1.034, 0.85], [4.072, 8.695, 9.586], [6.69, 4.045, 7.007], [1.285, 0.099, 5.198], [1.555, 7.583, 1.456], [2.776, 9.809, 7.318], [8.718, 10.555, 6.083], [2.765, 0.758, 9.51], [8.511, 5.19, 8.56], [5.317, 0.806, 8.798], [4.862, 9.484, 4.813], [10.741, 2.227, 10.47], [10.5, 1.695, 5.397], [7.987, 0.232, 8.756], [6.426, 9.965, 2.326], [2.335, 9.139, 3.789], [8.982, 2.718, 7.175], [4.331, 4.659, 2.031], [8.72, 4.4, 0.445], [2.61, 6.322, 8.06], [9.429, 6.189, 5.834], [3.362, 0.406, 3.473], [10.411, 7.311, 2.865], [3.297, 2.972, 4.272], [8.398, 3.069, 4.502], [3.891, 5.417, 5.851], [8.168, 0.654, 3.621], [4.742, 7.779, 1.672], [1.634, 2.281, 6.844], [6.834, 2.899, 1.562], [3.525, 3.672, 8.148], [6.0, 4.922, 4.333], [11.053, 9.876, 2.173], [0.252, 2.235, 2.834], [3.06, 6.27, 10.83], [2.643, 3.417, 0.472], [7.602, 6.488, 2.26], [8.386, 8.487, 8.814], [6.872, 7.242, 5.595], [6.755, 7.011, 10.669], [3.343, 10.02, 1.033], [7.494, 3.046, 9.36], [6.626, 1.096, 6.535], [11.006, 8.325, 7.877], [1.524, 8.965, 10.306], [2.414, 5.879, 3.28], [0.157, 5.516, 7.522], [0.548, 4.688, 1.305], [0.854, 7.153, 5.42]], "Si": [[6.57, 0.249, 7.913], [0.618, 1.115, 6.347], [4.127, 1.586, 4.357], [10.995, 5.95, 5.975], [7.991, 3.718, 7.923]], "Sn": [[11.009, 8.721, 0.43], [4.027, 4.791, 3.984], [0.816, 2.699, 0.915], [2.475, 5.3, 1.313], [8.384, 1.422, 5.661], [6.734, 8.097, 1.235], [6.688, 0.938, 2.204], [3.193, 8.206, 0.235], [10.369, 3.361, 4.181], [1.186, 7.524, 3.494], [3.071, 10.163, 5.472], [5.906, 5.693, 6.3]]}}, "run_times": ["r²SCAN response to a field in our DFT code, 4 runs (101 atoms): 28 to 35 s each on one H100."]}